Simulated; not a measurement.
{"formula": "Sr2YMn2O7", "space_group": "P2_1/m", "property": "magnetic ground state among collinear orders", "method": {"name": "r²SCAN+U (U = 1.7 eV on Mn)", "program": "dft", "known_error": "On oxides and halides with a U in our tests, it told rightly whether a magnet has a net moment or is an antiferromagnet in 158 of 184, missed measured ordered moments by 0.3 μB on average, and gave an order to 10 of 11 that really have none. Its competing phases and elements may have used one too. Put on one zero, their energies agreed within 0.13 meV per atom in nine of ten, but about one magnetic run in fifty ended in another state."}, "notes": ["The moments are spins alone, and a site's is that within a sphere whose radius is about 0.4 of its atom's shortest bond.", "A label such as Mn1 counts that element's sites, in the structure's order.", "The polarisation is averaged over about 0.1 eV."], "caution": "Some of these results are doubtful; see the notes after them.", "values": {"magnetic_order": "ferromagnetic", "kind_of_order_is_decided_in_this_method": false, "net_moment_μB_per_formula_unit": 7.0, "magnetisation_T": 0.56, "site_moments_μB": {"Mn1": 3.1, "Mn2": 3.09, "O1": -0.03, "O3": -0.04}, "spin_polarisation_at_fermi_level_percent": 100, "whole_band_gap_of_the_insulating_spin_eV": 3.3, "list_of_orders": [{"order": "parallel spins", "energy_meV_per_magnetic_atom": 0}, {"order": "spins opposed in none of the Mn1–Mn2 pairs at 3.84 Å, none at 3.86 Å, none at 3.89 Å and all of the Mn1–Mn1 pairs at 6.45 Å", "energy_meV_per_magnetic_atom": 1.5}, {"order": "spins opposed in all of the Mn1–Mn2 pairs at 3.84 Å, none at 3.86 Å, none at 3.89 Å and none of the Mn1–Mn1 pairs at 6.45 Å", "energy_meV_per_magnetic_atom": 7.6}, {"order": "spins opposed in all of the Mn1–Mn2 pairs at 3.84 Å, all at 3.86 Å, all at 3.89 Å and none of the Mn1–Mn1 pairs at 6.45 Å", "energy_meV_per_magnetic_atom": 267}]}, "structure": {"cell": {"a": 5.517, "b": 5.441, "c": 10.075, "beta": 105.47}, "sites": [["Sr", "2e", 0.0741, 0.25, 0.1306], ["Sr", "2e", 0.2519, 0.25, 0.4993], ["Y", "2e", 0.455, 0.25, 0.8591], ["Mn", "2e", 0.6527, 0.25, 0.3011], ["Mn", "2e", 0.8504, 0.25, 0.6968], ["O", "2e", 0.5178, 0.25, 0.0899], ["O", "2e", 0.7898, 0.25, 0.4986], ["O", "2e", 0.8843, 0.25, 0.8908], ["O", "4f", 0.1228, 0.0103, 0.7204], ["O", "4f", 0.4128, 0.5036, 0.3111]], "relaxed_in": "r²SCAN+U (U = 1.7 eV on Mn)", "starting_structure": "a calculated one from the Materials Project"}, "ground_state": {"method": "r²SCAN+U", "program": "dft", "energy_above_hull_meV_per_atom": 15}, "notes_on_the_results": {"notes": ["By their coarse meshes of k-points, the list's energies can be several meV off.", "The magnetic order is undecided, since the lowest states are too close to rank with confidence. The values are for one of them. The pairs that O bridges at over 140° are Mn–O–Mn at 3.84 to 3.89 Å (166 to 174°).", "This is the lowest state found from 27 collinear starts. The list's distances and energies, per Mn, are from rougher runs with fewer k-points, on the structure relaxed from parallel spins. The list leaves out further states, from +7.8 up.", "The electrons with a U may settle in several states, and this is the lowest that a search found in this cell.", "It is a half-metal, with its gap in the minority spin.", "The crystal comes out as a metal with its U, which suits insulators: a U favours moments, and an order of charges or orbitals that would open a gap can be missed."]}}